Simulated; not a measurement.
{"formula": "Ba2Sn", "space_group": "Fm-3m", "property": "spin–orbit splittings at the band edges", "method": {"name": "r²SCAN with spin–orbit coupling", "program": "dft", "known_error": "In our tests on 11 semiconductors with no atom heavier than tellurium, r²SCAN's split-off energies were typically 5% under the measured ones (in Carrier and Wei, arXiv:cond-mat/0403409), while its gaps are usually too narrow, and its spin splittings have had only one test against measurement (Sakano et al., arXiv:1205.3005)."}, "notes": ["The bands, and so the gap, were made self-consistent with spin–orbit coupling, with no atom moved.", "The crystal has an inversion, which with time reversal keeps every level twofold, so no band's spins are split."], "caution": "The crystal's structure or ground state is in some doubt; see the notes after the results.", "structure": {"cell": {"a": 8.425}, "sites": [["Ba", "8c", 0.25, 0.25, 0.25], ["Sn", "4a", 0, 0, 0]], "relaxed_in": "r²SCAN", "starting_structure": "a calculated one from the Alexandria database"}, "values": {"r²SCAN_gap_without_the_coupling_eV": 0.33, "r²SCAN_gap_with_the_coupling_eV": 0.3, "valence_top_at": "X", "conduction_bottom_at": "X", "valence_spin_splitting_meV": 0, "valence_spin_splitting_coefficient_α_eV_Å": 0, "conduction_spin_splitting_meV": 0, "conduction_spin_splitting_coefficient_α_eV_Å": 0}, "ground_state": {"method": "r²SCAN", "program": "dft", "energy_above_hull_meV_per_atom": 44, "magnetic_order": "none"}, "notes_on_the_results": {"notes": ["Without the coupling, neither edge is a threefold level that lies clear of the other bands, so no split-off energy is given.", "The remaining notes are on the crystal's structure and ground state.", "The crystal lies 44 meV per atom above another structure of this formula, one from the Materials Project in space group Pnma.", "In r²SCAN, a gap as narrow as this crystal's is often half the real one, or less."]}, "run_times": {"this_property": ["r²SCAN+SOC single point with band energies (3 atoms, 5×5×5 k-mesh, with a search for the band edges over many further k-points): 6 s on 16 vCPUs (AMD EPYC)."]}}